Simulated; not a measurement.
{"formula": "CaAuIn4", "space_group": "Cmcm", "property": "electric field gradients and quadrupole couplings", "method": {"name": "r²SCAN", "program": "dft", "known_error": "These runs use's own PAW data, which differ from the ground state's."}, "notes": ["The gradients are for atoms at rest. Vzz is the tensor's principal value of largest size. A coupling is the size of eQVzz/h, for the isotope's tabulated quadrupole moment Q (Stone, IAEA, INDC(NDS)-0833, 2021). A site's number counts its element's sites in the structure's order.", "Spin–orbit coupling is left out, which can move the gradients at and beside Au and In. In our tests it moved some heavy elements' by next to nothing, and Bi's in Bi₂Se₃ by over half."], "caution": "Some of these results are doubtful; see the notes after them.", "structure": {"cell": {"a": 4.537, "b": 16.794, "c": 7.732}, "sites": [["Ca", "4c", 0, 0.371, 0.25], ["Au", "4c", 0, 0.7275, 0.25], ["In", "4a", 0, 0, 0], ["In", "4c", 0, 0.5601, 0.25], ["In", "8f", 0, 0.1785, 0.0493]], "relaxed_in": "r²SCAN", "starting_structure": "a guess, made by putting other elements into a known structure and scaling its cell"}, "values": {"sites": {"Ca": {"Vzz_1e21_V_per_m2": 1.93, "asymmetry": 0.36, "isotope": "43Ca", "quadrupole_coupling_size_MHz": 1.9, "highest_NQR_line_MHz": 0.402}, "Au": {"Vzz_1e21_V_per_m2": 3.5, "asymmetry": 0.36, "Vzz_axis": "along c", "isotope": "197Au", "quadrupole_coupling_size_MHz": 46.3, "highest_NQR_line_MHz": 23.7}, "In1": {"Vzz_1e21_V_per_m2": -8.23, "asymmetry": 0.86, "isotope": "115In", "quadrupole_coupling_size_MHz": 154, "highest_NQR_line_MHz": 24.0}, "In2": {"Vzz_1e21_V_per_m2": -9.53, "asymmetry": 0.41, "isotope": "115In", "quadrupole_coupling_size_MHz": 178, "highest_NQR_line_MHz": 29.2}, "In3": {"Vzz_1e21_V_per_m2": -5.49, "asymmetry": 0.43, "isotope": "115In", "quadrupole_coupling_size_MHz": 102, "highest_NQR_line_MHz": 16.8}}}, "ground_state": {"method": "r²SCAN", "program": "dft", "energy_above_hull_meV_per_atom": 19, "magnetic_order": "none"}, "notes_on_the_results": {"notes": ["At Au, a coarser mesh of k-points changes the gradient by 10%.", "By Löwdin's projections in the DFT code, Au's d orbitals hold 9.60 electrons, and dxy + dx²−y² − (dxz + dyz)/2 − dz² is −0.01, with z along the axis of Vzz. These counts move charge from anions to cations, so they compare only between sites with like neighbours, and to about 0.03 electron. A positive imbalance makes Vzz more positive, but uneven p orbitals, which aren't counted, often outweigh it.", "The gradient at Au is less sure than the known error says. Those of linear gold(I) were 11 to 38% too small, and those of square-planar gold(III) up to 1.9 mm/s off, most of all where the measured one is near zero.", "At Ca, In1, In2 and In3, a coarser mesh of k-points may change the gradient by up to a quarter, or by 0.04 × 10²¹ V/m² where it is small.", "Where the asymmetry is near 1, Vzz's sign and axis say little."]}, "run_times": {"this_property": ["r²SCAN single point with electric field gradients (12 atoms, 756 k-points): 63 s on 4 vCPUs (Intel Xeon).", "r²SCAN single point with electric field gradients on a coarser k-mesh as a check (12 atoms, 360 k-points): 48 s on 4 vCPUs (Intel Xeon).", "r²SCAN single point (12 atoms, 360 k-points): 12 s on 16 vCPUs (AMD EPYC).", "Together these used 11 vCPU-minutes."]}}